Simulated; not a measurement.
{"formula": "BaAu2Ga5", "space_group": "C2/m", "property": "electric field gradients and quadrupole couplings", "method": {"name": "r²SCAN", "program": "dft", "known_error": "These runs use's own PAW data, which differ from the ground state's."}, "notes": ["The gradients are for atoms at rest. Vzz is the tensor's principal value of largest size. A coupling is the size of eQVzz/h, for the isotope's tabulated quadrupole moment Q (Stone, IAEA, INDC(NDS)-0833, 2021). A site's number counts its element's sites in the structure's order.", "Spin–orbit coupling is left out, which can move the gradients at and beside Au. In our tests it moved some heavy elements' by next to nothing, and Bi's in Bi₂Se₃ by over half."], "caution": "Some of these results are doubtful; see the notes after them.", "values": {"sites": {"Ba": {"Vzz_1e21_V_per_m2": 6.5, "asymmetry": 0.48, "isotope": "137Ba", "quadrupole_coupling_size_MHz": 37.1, "highest_NQR_line_MHz": 19.3}, "Au": {"Vzz_1e21_V_per_m2": 8.07, "asymmetry": 0.06, "Vzz_axis": "at 66° to its shortest bond (to Ga)", "isotope": "197Au", "quadrupole_coupling_size_MHz": 107, "highest_NQR_line_MHz": 53.4}, "Ga1": {"Vzz_1e21_V_per_m2": -8.56, "asymmetry": 0.45, "isotope": "69Ga", "quadrupole_coupling_size_MHz": 35.4, "highest_NQR_line_MHz": 18.3}, "Ga2": {"Vzz_1e21_V_per_m2": -5.56, "asymmetry": 0.73, "isotope": "69Ga", "quadrupole_coupling_size_MHz": 23.0, "highest_NQR_line_MHz": 12.5}}}, "structure": {"cell": {"a": 11.099, "b": 7.268, "c": 4.454, "beta": 111.77}, "sites": [["Ba", "2a", 0, 0, 0], ["Au", "4i", 0.2577, 0, 0.7306], ["Ga", "2b", 0, 0.5, 0], ["Ga", "8j", 0.1389, 0.3138, 0.6516]], "relaxed_in": "r²SCAN", "starting_structure": "a calculated one from the Alexandria database"}, "ground_state": {"method": "r²SCAN", "program": "dft", "energy_above_hull_meV_per_atom": 51, "magnetic_order": "none"}, "notes_on_the_results": {"notes": ["By Löwdin's projections in the DFT code, Au's d orbitals hold 9.54 electrons, and dxy + dx²−y² − (dxz + dyz)/2 − dz² is −0.02, with z along the axis of Vzz. These counts move charge from anions to cations, so they compare only between sites with like neighbours, and to about 0.03 electron. A positive imbalance makes Vzz more positive, but uneven p orbitals, which aren't counted, often outweigh it.", "The gradient at Au is less sure than the known error says. Those of linear gold(I) were 11 to 38% too small, and those of square-planar gold(III) up to 1.9 mm/s off, most of all where the measured one is near zero.", "At Ba, Ga1 and Ga2, a coarser mesh of k-points may change the gradient by up to a quarter, or by 0.04 × 10²¹ V/m² where it is small."]}, "run_times": {"this_property": ["r²SCAN single point with electric field gradients (8 atoms, 2,592 k-points): 70 s on 16 vCPUs (Intel Xeon).", "r²SCAN single point with electric field gradients on a coarser k-mesh as a check (8 atoms, 1,152 k-points): 36 s on 4 vCPUs (Intel Xeon).", "r²SCAN single point (8 atoms, 576 k-points): 15 s on 16 vCPUs (AMD EPYC).", "Together these used 25 vCPU-minutes."]}}